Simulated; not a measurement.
{"formula": "KCrF3", "space_group": "I4/mcm", "property": "Bader charges", "method": {"name": "r²SCAN+U (U = 1 eV on Cr), with Bader's analysis of the density", "program": "our DFT code", "known_error": "In our tests on over 100 crystals, our DFT code's and VASP's mean charges of an element differed by 0.01 e in the median, and by about 0.3 e at most, in perchlorates, where our DFT code's match a calculation with all the electrons."}, "notes": ["A Bader charge is not an oxidation state: in a salt it's usually smaller, and in an alloy it also counts how the atoms share the space.", "Our own script averages the atoms' charges, and gives any maximum of the density on a bond between two like atoms of a non-metal or metalloid to those atoms.", "The remaining notes are on the crystal's structure and ground state.", "In our tests on five chlorides and bromides, the gap in r²SCAN with a U was up to 1.5 eV too narrow. We have tested no fluoride, whose gap may be several eV too narrow.", "r²SCAN+U can choose the wrong magnetic order, or give one to a crystal that really has none."], "caution": "The crystal's structure or ground state is in some doubt; see the notes after the results.", "values": {"mean_charges_e": {"K": 0.9, "Cr": 1.59, "F": -0.83}, "mean_basin_volumes_Å3": {"K": 19.2, "Cr": 10.0, "F": 14.7}}, "structure": {"cell": {"a": 6.055, "c": 8.004}, "sites": [["K", "4a", 0, 0, 0.25], ["Cr", "4d", 0, 0.5, 0], ["F", "4b", 0, 0.5, 0.25], ["F", "8h", 0.2297, 0.7297, 0]], "relaxed_in": "r²SCAN+U (U = 1 eV on Cr)", "starting_structure": "a measured one from the Crystallography Open Database"}, "ground_state": {"method": "r²SCAN+U", "program": "our DFT code", "energy_above_hull_meV_per_atom": 46, "magnetic_order": "antiferromagnetic"}, "notes_on_the_results": {"notes": ["The remaining notes are on the crystal's structure and ground state.", "The lowest calculated mixture of competing phases rests on the fitted energy of Cr, with which that metal's compounds are usually off by 0.1 eV for each of its atoms, and seldom by over 0.3. Alloys and other metal-rich compounds of Cr are left out in r²SCAN+U, and one of them might lower the mixture."]}, "run_times": {"this_property": ["Our DFT code, r²SCAN+U single point with Bader charges (20 atoms, 144 k-points, spin-polarised): 21 s on 16 vCPUs (AMD EPYC)."]}}